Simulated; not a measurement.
{"material": "amorphous Hf₀.₉Nd₀.₁O₁.₉₅ on 4H-SiC", "family": "amorphous insulators on GaN and silicon carbide", "design": {"channel": "4H-SiC", "host": "Hf", "guest": "Nd", "share": 0.1, "nitrogen": 0}, "what": "one periodic stack of partly crystallised Hf₀.₉Nd₀.₁O₁.₉₅ and 4H-SiC(0001), with two interfaces", "formula": "Hf32Nd4C120H24O82Si120", "method": "Quenched from the melt with the learned potential PET-MAD, and partly relaxed in r²SCAN (our DFT code) with the channel's inner planes held. The barriers use this stack's line-up, HSE06 edges for the channel, and dielectric-dependent PBE0 edges for the vibrating glass. The channel is two mirrored halves, whose backs are capped with hydrogen and face each other across a gap.", "check_against_measurements": {"summary": "Barriers for holes were compared with 18 photoemission values from three groups, mostly of simple oxides on GaN. A change of insulator within one group's values was 0.63 eV off, against 1.03 eV for predicting no change, but among the metal oxides alone it was hardly better than predicting no change. Barriers for electrons failed the same check (1.6 eV off, no better than no change), and oxynitrides, the interface's own dipole and the other properties are unchecked.", "properties": {"barrier for holes": {"bar": "missed, with an error in a change of 0.63 eV, where 0.5 was allowed and predicting no change gives 1.03", "least_change_taken_as_resolved": "0.65 eV"}}, "failed": {"barrier for electrons": "an error in a change of 1.63 eV, against a bar of 0.50 and 1.60 for predicting no change"}}, "known_limit": "Against 12 measured cases on GaN and SiC, ten of this method's conduction edges were within about 0.8 eV, as often high as low. MgO's was about 3 eV too low, and that of an oxide of Al and Ti 1.5 eV too high. So a change in the barrier for electrons between insulators was no better than predicting none. Where our DFT code holds a lanthanide's 4f shell in the core, it uses pslibrary's PAW files with an added f projector. That projector was set by agreement with VASP, so a repeat in VASP isn't wholly independent.", "caveats": ["The learned potential treated Nd as La. DFT has Nd with its 4f shell in the core, so the edges leave out any 4f levels.", "By our own rule, a cell is partly crystallised if its cations' strongest Bragg peak is over half a perfect crystal's. Glassy ones have 0.15 to 0.4 of it, and some lie between.", "The hybrid's gaps of these glasses can miss those of real films by about 2 eV either way. Silica's is 9.9 eV against a measured 8.9 (Afanas'ev and Stesmans, 2000), and MgO's barriers on GaN are 2.3 eV for holes and 0.1 for electrons, against a measured 1.2 and 2.8 (Supardan and colleagues, 2019)."], "against_photoemission": "This very pair wasn't compared. In the check's HfO₂ on 4H-SiC, the insulator's conduction edge over the channel's valence edge is 0.23 eV above one group's measured value, and the barrier for holes is 0.57 eV above one group's measured value. This design may miss by another amount.", "quench_ps": 13.8, "partly_crystallised": true, "strongest_bragg_peak_of_the_cations": 0.503, "barriers_ev": {"electrons": 1.274, "holes": 1.712}, "r2scan_gap_at_one_k_point_ev": 2.689, "largest_force_left_ev_angstrom": 0.474, "structure_from_learned_potential": {"lattice_angstrom": [[9.228, 5.328, 0.0], [-9.228, 5.328, 0.0], [0.0, 0.0, 45.052]], "sites_fractional": [["Si", 0.0061, 0.5034, 0.6061], ["Si", 0.1671, 0.8317, 0.6083], ["Si", 0.0022, 0.0003, 0.6095], ["Si", 0.1669, 0.3348, 0.6088], ["Si", 0.3359, 0.671, 0.6086], ["Si", 0.3286, 0.1643, 0.6083], ["Si", 0.498, 0.5035, 0.6097], ["Si", 0.6694, 0.8386, 0.6066], ["Si", 0.5018, 0.0089, 0.6076], ["Si", 0.6712, 0.3388, 0.6066], ["Si", 0.8319, 0.6684, 0.6078], ["Si", 0.837, 0.1725, 0.6084], ["C", 0.1704, 0.6701, 0.5936], ["C", 0.3314, 0.0003, 0.5942], ["C", 0.1657, 0.1673, 0.5948], ["C", 0.3328, 0.5023, 0.5949], ["C", 0.5015, 0.8391, 0.5947], ["C", 0.4989, 0.3343, 0.5957], ["C", 0.6649, 0.6678, 0.5941], ["C", 0.8384, 0.0053, 0.5947], ["C", 0.6704, 0.1714, 0.5937], ["C", 0.8373, 0.5044, 0.5939], ["C", 0.0013, 0.8347, 0.5949], ["C", 0.0022, 0.3351, 0.5937], ["Si", 0.1675, 0.6675, 0.552], ["Si", 0.3326, 0.9998, 0.5523], ["Si", 0.1661, 0.1665, 0.5526], ["Si", 0.3332, 0.5004, 0.5527], ["Si", 0.4999, 0.8342, 0.5525], ["Si", 0.4993, 0.3334, 0.5528], ["Si", 0.6659, 0.6664, 0.5523], ["Si", 0.8348, 0.0013, 0.5525], ["Si", 0.6675, 0.1673, 0.5521], ["Si", 0.834, 0.5008, 0.552], ["Si", 0.0003, 0.8338, 0.5526], ["Si", 0.0004, 0.3332, 0.5521], ["C", 0.1667, 0.5, 0.5385], ["C", 0.3333, 0.8333, 0.5385], ["C", 0.1667, 1.0, 0.5385], ["C", 0.3333, 0.3333, 0.5385], ["C", 0.5, 0.6667, 0.5385], ["C", 0.5, 0.1667, 0.5385], ["C", 0.6667, 0.5, 0.5385], ["C", 0.8333, 0.8333, 0.5385], ["C", 0.6667, 1.0, 0.5385], ["C", 0.8333, 0.3333, 0.5385], ["C", 0.0, 0.6667, 0.5385], ["C", 0.0, 0.1667, 0.5385], ["Si", 0.1667, 0.5, 0.4965], ["Si", 0.3333, 0.8333, 0.4965], ["Si", 0.1667, 1.0, 0.4965], ["Si", 0.3333, 0.3333, 0.4965], ["Si", 0.5, 0.6667, 0.4965], ["Si", 0.5, 0.1667, 0.4965], ["Si", 0.6667, 0.5, 0.4965], ["Si", 0.8333, 0.8333, 0.4965], ["Si", 0.6667, 1.0, 0.4965], ["Si", 0.8333, 0.3333, 0.4965], ["Si", 0.0, 0.6667, 0.4965], ["Si", 0.0, 0.1667, 0.4965], ["C", 0.1667, 0.6667, 0.4825], ["C", 0.3333, 0.0, 0.4825], ["C", 0.1667, 0.1667, 0.4825], ["C", 0.3333, 0.5, 0.4825], ["C", 0.5, 0.8333, 0.4825], ["C", 0.5, 0.3333, 0.4825], ["C", 0.6667, 0.6667, 0.4825], ["C", 0.8333, 0.0, 0.4825], ["C", 0.6667, 0.1667, 0.4825], ["C", 0.8333, 0.5, 0.4825], ["C", 0.0, 0.8333, 0.4825], ["C", 0.0, 0.3333, 0.4825], ["Si", 0.1667, 0.6667, 0.4406], ["Si", 0.3333, 0.0, 0.4406], ["Si", 0.1667, 0.1667, 0.4406], ["Si", 0.3333, 0.5, 0.4406], ["Si", 0.5, 0.8333, 0.4406], ["Si", 0.5, 0.3333, 0.4406], ["Si", 0.6667, 0.6667, 0.4406], ["Si", 0.8333, 0.0, 0.4406], ["Si", 0.6667, 0.1667, 0.4406], ["Si", 0.8333, 0.5, 0.4406], ["Si", 0.0, 0.8333, 0.4406], ["Si", 0.0, 0.3333, 0.4406], ["C", 1.0, 0.5, 0.4268], ["C", 0.1667, 0.8333, 0.4268], ["C", 0.0, 0.0, 0.4268], ["C", 0.1667, 0.3333, 0.4268], ["C", 0.3333, 0.6667, 0.4268], ["C", 0.3333, 0.1667, 0.4268], ["C", 0.5, 0.5, 0.4268], ["C", 0.6667, 0.8333, 0.4268], ["C", 0.5, 1.0, 0.4268], ["C", 0.6667, 0.3333, 0.4268], ["C", 0.8333, 0.6667, 0.4268], ["C", 0.8333, 0.1667, 0.4268], ["Si", 1.0, 0.5, 0.3847], ["Si", 0.1667, 0.8333, 0.3847], ["Si", 0.0, 0.0, 0.3847], ["Si", 0.1667, 0.3333, 0.3847], ["Si", 0.3333, 0.6667, 0.3847], ["Si", 0.3333, 0.1667, 0.3847], ["Si", 0.5, 0.5, 0.3847], ["Si", 0.6667, 0.8333, 0.3847], ["Si", 0.5, 1.0, 0.3847], ["Si", 0.6667, 0.3333, 0.3847], ["Si", 0.8333, 0.6667, 0.3847], ["Si", 0.8333, 0.1667, 0.3847], ["C", 0.1667, 0.6667, 0.3707], ["C", 0.3333, 0.0, 0.3707], ["C", 0.1667, 0.1667, 0.3707], ["C", 0.3333, 0.5, 0.3707], ["C", 0.5, 0.8333, 0.3707], ["C", 0.5, 0.3333, 0.3707], ["C", 0.6667, 0.6667, 0.3707], ["C", 0.8333, 0.0, 0.3707], ["C", 0.6667, 0.1667, 0.3707], ["C", 0.8333, 0.5, 0.3707], ["C", 0.0, 0.8333, 0.3707], ["C", 0.0, 0.3333, 0.3707], ["H", 0.1667, 0.6667, 0.347], ["H", 0.3333, 0.0, 0.347], ["H", 0.1667, 0.1667, 0.347], ["H", 0.3333, 0.5, 0.347], ["H", 0.5, 0.8333, 0.347], ["H", 0.5, 0.3333, 0.347], ["H", 0.6667, 0.6667, 0.347], ["H", 0.8333, 0.0, 0.347], ["H", 0.6667, 0.1667, 0.347], ["H", 0.8333, 0.5, 0.347], ["H", 0.0, 0.8333, 0.347], ["H", 0.0, 0.3333, 0.347], ["Si", 0.9979, 0.5065, 0.0004], ["Si", 0.1722, 0.8361, 0.0014], ["Si", 0.9991, 0.9951, 0.9995], ["Si", 0.1653, 0.335, 0.0], ["Si", 0.3307, 0.6667, 0.0003], ["Si", 0.3342, 0.1686, 0.9994], ["Si", 0.4997, 0.5033, 0.0], ["Si", 0.6659, 0.836, 0.9983], ["Si", 0.5006, 0.0006, 0.0005], ["Si", 0.6638, 0.3343, 0.9998], ["Si", 0.8333, 0.6675, 0.9986], ["Si", 0.8323, 0.169, 0.9992], ["C", 0.1673, 0.6687, 0.0147], ["C", 0.3354, 0.004, 0.0142], ["C", 0.1649, 0.1659, 0.0128], ["C", 0.3322, 0.5003, 0.0138], ["C", 0.4998, 0.8333, 0.0137], ["C", 0.4976, 0.3353, 0.0137], ["C", 0.6677, 0.6699, 0.0127], ["C", 0.8339, 0.0006, 0.0126], ["C", 0.6664, 0.1684, 0.0138], ["C", 0.8297, 0.5013, 0.0139], ["C", 0.0008, 0.8317, 0.0137], ["C", 0.9992, 0.3366, 0.0131], ["Si", 0.1669, 0.667, 0.0563], ["Si", 0.3339, 0.001, 0.0561], ["Si", 0.1663, 0.1664, 0.0555], ["Si", 0.3331, 0.4999, 0.0559], ["Si", 0.5002, 0.8332, 0.0557], ["Si", 0.4994, 0.3336, 0.0558], ["Si", 0.6671, 0.6674, 0.0554], ["Si", 0.8332, 0.9999, 0.0553], ["Si", 0.6668, 0.1671, 0.0557], ["Si", 0.8325, 0.5004, 0.0558], ["Si", 0.9998, 0.8327, 0.0558], ["Si", 0.9997, 0.3339, 0.0556], ["C", 0.1667, 0.5, 0.0697], ["C", 0.3333, 0.8333, 0.0697], ["C", 0.1667, 1.0, 0.0697], ["C", 0.3333, 0.3333, 0.0697], ["C", 0.5, 0.6667, 0.0697], ["C", 0.5, 0.1667, 0.0697], ["C", 0.6667, 0.5, 0.0697], ["C", 0.8333, 0.8333, 0.0697], ["C", 0.6667, 1.0, 0.0697], ["C", 0.8333, 0.3333, 0.0697], ["C", 0.0, 0.6667, 0.0697], ["C", 0.0, 0.1667, 0.0697], ["Si", 0.1667, 0.5, 0.1118], ["Si", 0.3333, 0.8333, 0.1118], ["Si", 0.1667, 1.0, 0.1118], ["Si", 0.3333, 0.3333, 0.1118], ["Si", 0.5, 0.6667, 0.1118], ["Si", 0.5, 0.1667, 0.1118], ["Si", 0.6667, 0.5, 0.1118], ["Si", 0.8333, 0.8333, 0.1118], ["Si", 0.6667, 1.0, 0.1118], ["Si", 0.8333, 0.3333, 0.1118], ["Si", 0.0, 0.6667, 0.1118], ["Si", 0.0, 0.1667, 0.1118], ["C", 0.1667, 0.6667, 0.1258], ["C", 0.3333, 0.0, 0.1258], ["C", 0.1667, 0.1667, 0.1258], ["C", 0.3333, 0.5, 0.1258], ["C", 0.5, 0.8333, 0.1258], ["C", 0.5, 0.3333, 0.1258], ["C", 0.6667, 0.6667, 0.1258], ["C", 0.8333, 0.0, 0.1258], ["C", 0.6667, 0.1667, 0.1258], ["C", 0.8333, 0.5, 0.1258], ["C", 0.0, 0.8333, 0.1258], ["C", 0.0, 0.3333, 0.1258], ["Si", 0.1667, 0.6667, 0.1677], ["Si", 0.3333, 0.0, 0.1677], ["Si", 0.1667, 0.1667, 0.1677], ["Si", 0.3333, 0.5, 0.1677], ["Si", 0.5, 0.8333, 0.1677], ["Si", 0.5, 0.3333, 0.1677], ["Si", 0.6667, 0.6667, 0.1677], ["Si", 0.8333, 0.0, 0.1677], ["Si", 0.6667, 0.1667, 0.1677], ["Si", 0.8333, 0.5, 0.1677], ["Si", 0.0, 0.8333, 0.1677], ["Si", 0.0, 0.3333, 0.1677], ["C", 1.0, 0.5, 0.1815], ["C", 0.1667, 0.8333, 0.1815], ["C", 0.0, 0.0, 0.1815], ["C", 0.1667, 0.3333, 0.1815], ["C", 0.3333, 0.6667, 0.1815], ["C", 0.3333, 0.1667, 0.1815], ["C", 0.5, 0.5, 0.1815], ["C", 0.6667, 0.8333, 0.1815], ["C", 0.5, 1.0, 0.1815], ["C", 0.6667, 0.3333, 0.1815], ["C", 0.8333, 0.6667, 0.1815], ["C", 0.8333, 0.1667, 0.1815], ["Si", 1.0, 0.5, 0.2235], ["Si", 0.1667, 0.8333, 0.2235], ["Si", 0.0, 0.0, 0.2235], ["Si", 0.1667, 0.3333, 0.2235], ["Si", 0.3333, 0.6667, 0.2235], ["Si", 0.3333, 0.1667, 0.2235], ["Si", 0.5, 0.5, 0.2235], ["Si", 0.6667, 0.8333, 0.2235], ["Si", 0.5, 1.0, 0.2235], ["Si", 0.6667, 0.3333, 0.2235], ["Si", 0.8333, 0.6667, 0.2235], ["Si", 0.8333, 0.1667, 0.2235], ["C", 0.1667, 0.6667, 0.2375], ["C", 0.3333, 0.0, 0.2375], ["C", 0.1667, 0.1667, 0.2375], ["C", 0.3333, 0.5, 0.2375], ["C", 0.5, 0.8333, 0.2375], ["C", 0.5, 0.3333, 0.2375], ["C", 0.6667, 0.6667, 0.2375], ["C", 0.8333, 0.0, 0.2375], ["C", 0.6667, 0.1667, 0.2375], ["C", 0.8333, 0.5, 0.2375], ["C", 0.0, 0.8333, 0.2375], ["C", 0.0, 0.3333, 0.2375], ["H", 0.1667, 0.6667, 0.2613], ["H", 0.3333, 0.0, 0.2613], ["H", 0.1667, 0.1667, 0.2613], ["H", 0.3333, 0.5, 0.2613], ["H", 0.5, 0.8333, 0.2613], ["H", 0.5, 0.3333, 0.2613], ["H", 0.6667, 0.6667, 0.2613], ["H", 0.8333, 0.0, 0.2613], ["H", 0.6667, 0.1667, 0.2613], ["H", 0.8333, 0.5, 0.2613], ["H", 0.0, 0.8333, 0.2613], ["H", 0.0, 0.3333, 0.2613], ["Hf", 0.7428, 0.0191, 0.9292], ["Hf", 0.9793, 0.6715, 0.7321], ["O", 0.6593, 0.8394, 0.9613], ["Hf", 0.5011, 0.2203, 0.6711], ["O", 0.8455, 0.3739, 0.7928], ["O", 0.1897, 0.0061, 0.9156], ["O", 0.152, 0.348, 0.8502], ["O", 0.2421, 0.949, 0.8523], ["O", 0.958, 0.6767, 0.7798], ["O", 0.4724, 0.1908, 0.8056], ["O", 0.3688, 0.0493, 0.6947], ["O", 0.1983, 0.5084, 0.8012], ["O", 0.238, 0.2804, 0.9014], ["O", 0.1925, 0.8, 0.7055], ["O", 0.0816, 0.6733, 0.8323], ["O", 0.4877, 0.505, 0.6457], ["Hf", 0.7068, 0.3022, 0.8834], ["O", 0.8588, 1.0, 0.6943], ["O", 0.5014, 0.3735, 0.6957], ["O", 0.5671, 0.829, 0.9099], ["Hf", 0.9636, 0.1697, 0.87], ["O", 0.1174, 0.907, 0.7466], ["O", 0.4875, 0.2402, 0.9075], ["Nd", 0.0493, 0.4393, 0.9269], ["Hf", 0.0287, 0.7959, 0.9376], ["O", 0.0418, 0.3084, 0.7615], ["O", 0.2844, 0.5666, 0.9052], ["O", 0.9642, 0.138, 0.9183], ["O", 0.5997, 0.4635, 0.7847], ["O", 0.6322, 0.1123, 0.914], ["Hf", 0.5556, 0.3868, 0.7412], ["O", 0.9452, 0.2876, 0.6994], ["Hf", 0.0349, 0.5485, 0.7959], ["O", 0.3153, 0.1472, 0.6452], ["O", 0.6688, 0.2172, 0.6931], ["Hf", 0.0525, 0.202, 0.6804], ["O", 0.8269, 0.1654, 0.9632], ["O", 0.9074, 0.1469, 0.8247], ["O", 0.3047, 0.3608, 0.7771], ["O", 0.304, 0.6167, 0.7026], ["O", 0.5992, 0.8791, 0.828], ["Hf", 0.2353, 0.4777, 0.7471], ["O", 0.3822, 0.6785, 0.7643], ["O", 0.3311, 0.1669, 0.9621], ["O", 0.7641, 0.0098, 0.8804], ["O", 0.3249, 0.6574, 0.9641], ["Nd", 0.1322, 0.9251, 0.8042], ["O", 0.6194, 0.7428, 0.7847], ["Hf", 0.7783, 0.9683, 0.7985], ["O", 0.5038, 0.9066, 0.7272], ["Nd", 0.6136, 0.972, 0.6803], ["O", 0.9038, 0.3223, 0.8847], ["O", 0.0058, 0.9914, 0.647], ["O", 0.4498, 0.5447, 0.831], ["O", 0.5052, 0.5166, 0.963], ["Hf", 0.4234, 0.693, 0.8102], ["O", 0.1669, 0.8202, 0.6455], ["O", 0.8446, 0.188, 0.6452], ["Hf", 0.5508, 0.9213, 0.8705], ["Hf", 0.3437, 0.4647, 0.873], ["Hf", 0.4235, 0.3427, 0.8128], ["O", 0.9972, 0.5279, 0.965], ["O", 0.0077, 0.9801, 0.9623], ["Nd", 0.805, 0.2449, 0.7468], ["O", 0.1858, 0.843, 0.9644], ["O", 0.1648, 0.3297, 0.963], ["O", 0.3335, 0.6774, 0.6448], ["O", 0.7664, 0.9612, 0.7499], ["O", 0.6109, 0.7288, 0.6951], ["O", 0.3581, 0.727, 0.8528], ["O", 0.5072, 0.0376, 0.6434], ["O", 0.649, 0.3377, 0.9641], ["O", 0.41, 0.3212, 0.858], ["O", 0.6831, 0.347, 0.6433], ["Hf", 0.9612, 0.9671, 0.7365], ["O", 0.0054, 0.0583, 0.7778], ["Hf", 0.4184, 0.0496, 0.9299], ["O", 0.686, 0.0919, 0.7864], ["O", 0.5939, 0.1147, 0.8551], ["Hf", 0.5914, 0.427, 0.9314], ["Hf", 0.6593, 0.2218, 0.8163], ["O", 0.0869, 0.5706, 0.7499], ["Hf", 0.4178, 0.5144, 0.6875], ["O", 0.5136, 0.5362, 0.9054], ["Hf", 0.7674, 0.6661, 0.7874], ["Hf", 0.5711, 0.7649, 0.7413], ["Hf", 0.198, 0.7602, 0.8694], ["Hf", 0.4617, 0.6552, 0.934], ["O", 0.2238, 0.3595, 0.7054], ["O", 0.8228, 0.6729, 0.6437], ["O", 0.9706, 0.551, 0.6937], ["Hf", 0.8537, 0.3632, 0.6718], ["O", 0.8146, 0.7469, 0.7454], ["O", 0.3723, 0.9071, 0.897], ["O", 0.0194, 0.504, 0.6425], ["O", 0.7616, 0.4764, 0.9086], ["O", 0.217, 0.1697, 0.8195], ["O", 0.6823, 0.8528, 0.6426], ["Hf", 0.2507, 0.1223, 0.8721], ["Hf", 0.1783, 0.6535, 0.6754], ["O", 0.0472, 0.0422, 0.8663], ["O", 0.8586, 0.8311, 0.8141], ["Hf", 0.1073, 0.2666, 0.8026], ["O", 0.7198, 0.3894, 0.8443], ["O", 0.0648, 0.6918, 0.9054], ["Hf", 0.3507, 0.9583, 0.7419], ["O", 0.9588, 0.8073, 0.6974], ["O", 0.1605, 0.324, 0.6449], ["O", 0.8451, 0.6784, 0.9616], ["O", 0.4854, 0.1785, 0.7455], ["O", 0.3105, 0.8837, 0.7818], ["Hf", 0.1654, 0.9543, 0.6796], ["O", 0.7653, 0.4706, 0.7354], ["Hf", 0.1502, 0.1637, 0.9379], ["O", 0.474, 0.5345, 0.7334], ["O", 0.4954, 0.9959, 0.9644], ["O", 0.1245, 0.0892, 0.7041], ["Hf", 0.8022, 0.8062, 0.6719]]}, "structure_after_r2scan": {"lattice_angstrom": [[9.228, 5.328, 0.0], [-9.228, 5.328, 0.0], [0.0, 0.0, 45.052]], "sites_fractional": [["Si", 0.0057, 0.5019, 0.6064], ["Si", 0.1672, 0.8306, 0.6083], ["Si", 0.0023, 0.9992, 0.6093], ["Si", 0.1675, 0.3338, 0.6087], ["Si", 0.3356, 0.6688, 0.6088], ["Si", 0.3293, 0.1635, 0.6085], ["Si", 0.4988, 0.503, 0.6096], ["Si", 0.6688, 0.8376, 0.6069], ["Si", 0.5017, 0.0065, 0.6085], ["Si", 0.671, 0.3374, 0.607], ["Si", 0.8321, 0.6675, 0.608], ["Si", 0.837, 0.171, 0.6087], ["C", 0.17, 0.6685, 0.5938], ["C", 0.3323, 0.9995, 0.5945], ["C", 0.1662, 0.1664, 0.5948], ["C", 0.3332, 0.501, 0.5948], ["C", 0.501, 0.8374, 0.595], ["C", 0.4995, 0.3337, 0.5958], ["C", 0.6656, 0.6677, 0.5942], ["C", 0.838, 0.0041, 0.5948], ["C", 0.6699, 0.1696, 0.5942], ["C", 0.8369, 0.5031, 0.5942], ["C", 0.0015, 0.8336, 0.5949], ["C", 0.0022, 0.334, 0.5939], ["Si", 0.1674, 0.6671, 0.5522], ["Si", 0.3329, 0.9996, 0.5525], ["Si", 0.1663, 0.1663, 0.5527], ["Si", 0.3332, 0.5002, 0.5528], ["Si", 0.4998, 0.8339, 0.5527], ["Si", 0.4994, 0.3332, 0.5529], ["Si", 0.6659, 0.6664, 0.5525], ["Si", 0.8348, 0.0012, 0.5526], ["Si", 0.6674, 0.1669, 0.5524], ["Si", 0.834, 0.5006, 0.5522], ["Si", 0.0004, 0.8336, 0.5527], ["Si", 0.0003, 0.333, 0.5523], ["C", 0.1667, 0.5, 0.5385], ["C", 0.3333, 0.8333, 0.5385], ["C", 0.1667, 1.0, 0.5385], ["C", 0.3333, 0.3333, 0.5385], ["C", 0.5, 0.6667, 0.5385], ["C", 0.5, 0.1667, 0.5385], ["C", 0.6667, 0.5, 0.5385], ["C", 0.8333, 0.8333, 0.5385], ["C", 0.6667, 1.0, 0.5385], ["C", 0.8333, 0.3333, 0.5385], ["C", 0.0, 0.6667, 0.5385], ["C", 0.0, 0.1667, 0.5385], ["Si", 0.1667, 0.5, 0.4965], ["Si", 0.3333, 0.8333, 0.4965], ["Si", 0.1667, 1.0, 0.4965], ["Si", 0.3333, 0.3333, 0.4965], ["Si", 0.5, 0.6667, 0.4965], ["Si", 0.5, 0.1667, 0.4965], ["Si", 0.6667, 0.5, 0.4965], ["Si", 0.8333, 0.8333, 0.4965], ["Si", 0.6667, 1.0, 0.4965], ["Si", 0.8333, 0.3333, 0.4965], ["Si", 0.0, 0.6667, 0.4965], ["Si", 0.0, 0.1667, 0.4965], ["C", 0.1667, 0.6667, 0.4825], ["C", 0.3333, 0.0, 0.4825], ["C", 0.1667, 0.1667, 0.4825], ["C", 0.3333, 0.5, 0.4825], ["C", 0.5, 0.8333, 0.4825], ["C", 0.5, 0.3333, 0.4825], ["C", 0.6667, 0.6667, 0.4825], ["C", 0.8333, 0.0, 0.4825], ["C", 0.6667, 0.1667, 0.4825], ["C", 0.8333, 0.5, 0.4825], ["C", 0.0, 0.8333, 0.4825], ["C", 0.0, 0.3333, 0.4825], ["Si", 0.1667, 0.6667, 0.4406], ["Si", 0.3333, 0.0, 0.4406], ["Si", 0.1667, 0.1667, 0.4406], ["Si", 0.3333, 0.5, 0.4406], ["Si", 0.5, 0.8333, 0.4406], ["Si", 0.5, 0.3333, 0.4406], ["Si", 0.6667, 0.6667, 0.4406], ["Si", 0.8333, 0.0, 0.4406], ["Si", 0.6667, 0.1667, 0.4406], ["Si", 0.8333, 0.5, 0.4406], ["Si", 0.0, 0.8333, 0.4406], ["Si", 0.0, 0.3333, 0.4406], ["C", 1.0, 0.5, 0.4268], ["C", 0.1667, 0.8333, 0.4268], ["C", 0.0, 0.0, 0.4268], ["C", 0.1667, 0.3333, 0.4268], ["C", 0.3333, 0.6667, 0.4268], ["C", 0.3333, 0.1667, 0.4268], ["C", 0.5, 0.5, 0.4268], ["C", 0.6667, 0.8333, 0.4268], ["C", 0.5, 1.0, 0.4268], ["C", 0.6667, 0.3333, 0.4268], ["C", 0.8333, 0.6667, 0.4268], ["C", 0.8333, 0.1667, 0.4268], ["Si", 1.0, 0.5, 0.3847], ["Si", 0.1667, 0.8333, 0.3847], ["Si", 0.0, 0.0, 0.3847], ["Si", 0.1667, 0.3333, 0.3847], ["Si", 0.3333, 0.6667, 0.3847], ["Si", 0.3333, 0.1667, 0.3847], ["Si", 0.5, 0.5, 0.3847], ["Si", 0.6667, 0.8333, 0.3847], ["Si", 0.5, 1.0, 0.3847], ["Si", 0.6667, 0.3333, 0.3847], ["Si", 0.8333, 0.6667, 0.3847], ["Si", 0.8333, 0.1667, 0.3847], ["C", 0.1667, 0.6667, 0.3707], ["C", 0.3333, 0.0, 0.3707], ["C", 0.1667, 0.1667, 0.3707], ["C", 0.3333, 0.5, 0.3707], ["C", 0.5, 0.8333, 0.3707], ["C", 0.5, 0.3333, 0.3707], ["C", 0.6667, 0.6667, 0.3707], ["C", 0.8333, 0.0, 0.3707], ["C", 0.6667, 0.1667, 0.3707], ["C", 0.8333, 0.5, 0.3707], ["C", 0.0, 0.8333, 0.3707], ["C", 0.0, 0.3333, 0.3707], ["H", 0.1667, 0.6667, 0.347], ["H", 0.3333, 0.0, 0.347], ["H", 0.1667, 0.1667, 0.347], ["H", 0.3333, 0.5, 0.347], ["H", 0.5, 0.8333, 0.347], ["H", 0.5, 0.3333, 0.347], ["H", 0.6667, 0.6667, 0.347], ["H", 0.8333, 0.0, 0.347], ["H", 0.6667, 0.1667, 0.347], ["H", 0.8333, 0.5, 0.347], ["H", 0.0, 0.8333, 0.347], ["H", 0.0, 0.3333, 0.347], ["Si", 0.9959, 0.4986, 0.0007], ["Si", 0.161, 0.8291, 0.9999], ["Si", 0.9952, 0.9937, 0.9999], ["Si", 0.1656, 0.3269, 0.9999], ["Si", 0.3284, 0.6607, 1.0], ["Si", 0.3316, 0.1627, 0.9999], ["Si", 0.4967, 0.498, 0.0008], ["Si", 0.6634, 0.8319, 0.9993], ["Si", 0.4945, 0.994, 0.0001], ["Si", 0.6601, 0.3269, 0.0005], ["Si", 0.8252, 0.6611, 1.0], ["Si", 0.8292, 0.1628, 0.9993], ["C", 0.1636, 0.6641, 0.0138], ["C", 0.3287, 0.9957, 0.0137], ["C", 0.1638, 0.1609, 0.0139], ["C", 0.3294, 0.4952, 0.0141], ["C", 0.4959, 0.8286, 0.0137], ["C", 0.4958, 0.3308, 0.0142], ["C", 0.663, 0.6653, 0.0138], ["C", 0.8304, 0.997, 0.0135], ["C", 0.6627, 0.162, 0.0138], ["C", 0.8286, 0.4959, 0.0138], ["C", 0.9941, 0.8274, 0.0137], ["C", 0.9985, 0.3314, 0.0126], ["Si", 0.1663, 0.6665, 0.0558], ["Si", 0.3322, 0.9991, 0.0557], ["Si", 0.1663, 0.1656, 0.0557], ["Si", 0.3326, 0.499, 0.0559], ["Si", 0.4994, 0.8325, 0.0556], ["Si", 0.4988, 0.3327, 0.0559], ["Si", 0.6663, 0.6669, 0.0558], ["Si", 0.8326, 0.9992, 0.0555], ["Si", 0.6659, 0.1656, 0.0557], ["Si", 0.8325, 0.4994, 0.0558], ["Si", 0.9988, 0.8322, 0.0557], ["Si", 0.9998, 0.3331, 0.0554], ["C", 0.1667, 0.5, 0.0697], ["C", 0.3333, 0.8333, 0.0697], ["C", 0.1667, 1.0, 0.0697], ["C", 0.3333, 0.3333, 0.0697], ["C", 0.5, 0.6667, 0.0697], ["C", 0.5, 0.1667, 0.0697], ["C", 0.6667, 0.5, 0.0697], ["C", 0.8333, 0.8333, 0.0697], ["C", 0.6667, 1.0, 0.0697], ["C", 0.8333, 0.3333, 0.0697], ["C", 0.0, 0.6667, 0.0697], ["C", 0.0, 0.1667, 0.0697], ["Si", 0.1667, 0.5, 0.1118], ["Si", 0.3333, 0.8333, 0.1118], ["Si", 0.1667, 1.0, 0.1118], ["Si", 0.3333, 0.3333, 0.1118], ["Si", 0.5, 0.6667, 0.1118], ["Si", 0.5, 0.1667, 0.1118], ["Si", 0.6667, 0.5, 0.1118], ["Si", 0.8333, 0.8333, 0.1118], ["Si", 0.6667, 1.0, 0.1118], ["Si", 0.8333, 0.3333, 0.1118], ["Si", 0.0, 0.6667, 0.1118], ["Si", 0.0, 0.1667, 0.1118], ["C", 0.1667, 0.6667, 0.1258], ["C", 0.3333, 0.0, 0.1258], ["C", 0.1667, 0.1667, 0.1258], ["C", 0.3333, 0.5, 0.1258], ["C", 0.5, 0.8333, 0.1258], ["C", 0.5, 0.3333, 0.1258], ["C", 0.6667, 0.6667, 0.1258], ["C", 0.8333, 0.0, 0.1258], ["C", 0.6667, 0.1667, 0.1258], ["C", 0.8333, 0.5, 0.1258], ["C", 0.0, 0.8333, 0.1258], ["C", 0.0, 0.3333, 0.1258], ["Si", 0.1667, 0.6667, 0.1677], ["Si", 0.3333, 0.0, 0.1677], ["Si", 0.1667, 0.1667, 0.1677], ["Si", 0.3333, 0.5, 0.1677], ["Si", 0.5, 0.8333, 0.1677], ["Si", 0.5, 0.3333, 0.1677], ["Si", 0.6667, 0.6667, 0.1677], ["Si", 0.8333, 0.0, 0.1677], ["Si", 0.6667, 0.1667, 0.1677], ["Si", 0.8333, 0.5, 0.1677], ["Si", 0.0, 0.8333, 0.1677], ["Si", 0.0, 0.3333, 0.1677], ["C", 1.0, 0.5, 0.1815], ["C", 0.1667, 0.8333, 0.1815], ["C", 0.0, 0.0, 0.1815], ["C", 0.1667, 0.3333, 0.1815], ["C", 0.3333, 0.6667, 0.1815], ["C", 0.3333, 0.1667, 0.1815], ["C", 0.5, 0.5, 0.1815], ["C", 0.6667, 0.8333, 0.1815], ["C", 0.5, 1.0, 0.1815], ["C", 0.6667, 0.3333, 0.1815], ["C", 0.8333, 0.6667, 0.1815], ["C", 0.8333, 0.1667, 0.1815], ["Si", 1.0, 0.5, 0.2235], ["Si", 0.1667, 0.8333, 0.2235], ["Si", 0.0, 0.0, 0.2235], ["Si", 0.1667, 0.3333, 0.2235], ["Si", 0.3333, 0.6667, 0.2235], ["Si", 0.3333, 0.1667, 0.2235], ["Si", 0.5, 0.5, 0.2235], ["Si", 0.6667, 0.8333, 0.2235], ["Si", 0.5, 1.0, 0.2235], ["Si", 0.6667, 0.3333, 0.2235], ["Si", 0.8333, 0.6667, 0.2235], ["Si", 0.8333, 0.1667, 0.2235], ["C", 0.1667, 0.6667, 0.2375], ["C", 0.3333, 0.0, 0.2375], ["C", 0.1667, 0.1667, 0.2375], ["C", 0.3333, 0.5, 0.2375], ["C", 0.5, 0.8333, 0.2375], ["C", 0.5, 0.3333, 0.2375], ["C", 0.6667, 0.6667, 0.2375], ["C", 0.8333, 0.0, 0.2375], ["C", 0.6667, 0.1667, 0.2375], ["C", 0.8333, 0.5, 0.2375], ["C", 0.0, 0.8333, 0.2375], ["C", 0.0, 0.3333, 0.2375], ["H", 0.1667, 0.6667, 0.2613], ["H", 0.3333, 0.0, 0.2613], ["H", 0.1667, 0.1667, 0.2613], ["H", 0.3333, 0.5, 0.2613], ["H", 0.5, 0.8333, 0.2613], ["H", 0.5, 0.3333, 0.2613], ["H", 0.6667, 0.6667, 0.2613], ["H", 0.8333, 0.0, 0.2613], ["H", 0.6667, 0.1667, 0.2613], ["H", 0.8333, 0.5, 0.2613], ["H", 0.0, 0.8333, 0.2613], ["H", 0.0, 0.3333, 0.2613], ["Hf", 0.7569, 0.0123, 0.9297], ["Hf", 0.9819, 0.6725, 0.7319], ["O", 0.6586, 0.8328, 0.9624], ["Hf", 0.5008, 0.217, 0.6716], ["O", 0.8545, 0.3798, 0.7931], ["O", 0.2313, 0.0264, 0.9121], ["O", 0.1654, 0.3401, 0.849], ["O", 0.2528, 0.9487, 0.8506], ["O", 0.9617, 0.6773, 0.7798], ["O", 0.4981, 0.2017, 0.8082], ["O", 0.364, 0.054, 0.6962], ["O", 0.2028, 0.5061, 0.8018], ["O", 0.2386, 0.2792, 0.9012], ["O", 0.1925, 0.8003, 0.7051], ["O", 0.0924, 0.6804, 0.8312], ["O", 0.4911, 0.5065, 0.6456], ["Hf", 0.7306, 0.307, 0.8859], ["O", 0.8568, 0.9997, 0.6935], ["O", 0.5053, 0.376, 0.6951], ["O", 0.5788, 0.8248, 0.91], ["Hf", 0.9743, 0.1657, 0.87], ["O", 0.1192, 0.9081, 0.7468], ["O", 0.5195, 0.2536, 0.9079], ["Nd", 0.0805, 0.4079, 0.9278], ["Hf", 0.9848, 0.6641, 0.9391], ["O", 0.0432, 0.3063, 0.7615], ["O", 0.2973, 0.5593, 0.9058], ["O", 0.9758, 0.1381, 0.9183], ["O", 0.6009, 0.4653, 0.7838], ["O", 0.6492, 0.109, 0.915], ["Hf", 0.5568, 0.3891, 0.7405], ["O", 0.9454, 0.287, 0.7], ["Hf", 0.0445, 0.5526, 0.7953], ["O", 0.3171, 0.1466, 0.6454], ["O", 0.6688, 0.2145, 0.6942], ["Hf", 0.0502, 0.2008, 0.6799], ["O", 0.8293, 0.1598, 0.9634], ["O", 0.9119, 0.1463, 0.8252], ["O", 0.3071, 0.3585, 0.7767], ["O", 0.3018, 0.6146, 0.7029], ["O", 0.6045, 0.8785, 0.8275], ["Hf", 0.2371, 0.4745, 0.7464], ["O", 0.3825, 0.6764, 0.7644], ["O", 0.331, 0.1582, 0.963], ["O", 0.7775, 0.0022, 0.8809], ["O", 0.323, 0.6445, 0.9638], ["Nd", 0.1284, 0.9153, 0.8045], ["O", 0.6231, 0.7443, 0.7838], ["Hf", 0.7826, 0.9691, 0.7975], ["O", 0.5049, 0.9104, 0.7265], ["Nd", 0.6246, 0.9773, 0.6806], ["O", 0.9252, 0.322, 0.8878], ["O", 0.0051, 0.9906, 0.6469], ["O", 0.4609, 0.5414, 0.8305], ["O", 0.5032, 0.5085, 0.9639], ["Hf", 0.4294, 0.6866, 0.81], ["O", 0.1672, 0.8195, 0.6455], ["O", 0.8449, 0.1858, 0.6458], ["Hf", 0.5669, 0.9201, 0.8706], ["Hf", 0.3566, 0.4606, 0.873], ["Hf", 0.4294, 0.3389, 0.8124], ["O", 0.9951, 0.5115, 0.9631], ["O", 0.9981, 0.9901, 0.9635], ["Nd", 0.812, 0.2568, 0.7471], ["O", 0.1443, 0.8164, 0.9633], ["O", 0.1709, 0.3125, 0.9633], ["O", 0.3319, 0.6719, 0.6452], ["O", 0.7683, 0.9605, 0.7492], ["O", 0.6102, 0.7316, 0.6951], ["O", 0.3668, 0.7183, 0.8528], ["O", 0.5069, 0.0313, 0.6446], ["O", 0.6435, 0.3231, 0.9648], ["O", 0.423, 0.3199, 0.8579], ["O", 0.6824, 0.3436, 0.6438], ["Hf", 0.9627, 0.9671, 0.7364], ["O", 0.0069, 0.0548, 0.7783], ["Hf", 0.4347, 0.0545, 0.9277], ["O", 0.6987, 0.0991, 0.7861], ["O", 0.6238, 0.1215, 0.8575], ["Hf", 0.6068, 0.4342, 0.9334], ["Hf", 0.6819, 0.2268, 0.8184], ["O", 0.0891, 0.5697, 0.7497], ["Hf", 0.4169, 0.5143, 0.6868], ["O", 0.5271, 0.5347, 0.9062], ["Hf", 0.7702, 0.6665, 0.787], ["Hf", 0.5687, 0.7663, 0.7406], ["Hf", 0.2131, 0.7599, 0.8682], ["Hf", 0.4706, 0.6524, 0.9345], ["O", 0.2251, 0.3578, 0.705], ["O", 0.8241, 0.6723, 0.6439], ["O", 0.971, 0.5502, 0.694], ["Hf", 0.853, 0.3621, 0.6722], ["O", 0.8194, 0.747, 0.7453], ["O", 0.3904, 0.9083, 0.895], ["O", 0.0174, 0.5012, 0.6429], ["O", 0.7923, 0.489, 0.9139], ["O", 0.2255, 0.1626, 0.8184], ["O", 0.6806, 0.8529, 0.643], ["Hf", 0.2573, 0.1195, 0.8698], ["Hf", 0.1777, 0.6533, 0.6753], ["O", 0.0519, 0.0348, 0.8663], ["O", 0.8618, 0.8299, 0.8137], ["Hf", 0.1126, 0.2616, 0.8021], ["O", 0.7488, 0.3947, 0.8475], ["O", 0.0859, 0.6606, 0.9032], ["Hf", 0.3518, 0.9622, 0.7421], ["O", 0.9587, 0.8086, 0.6976], ["O", 0.1622, 0.3241, 0.645], ["O", 0.8138, 0.6474, 0.9629], ["O", 0.4818, 0.1824, 0.7468], ["O", 0.3099, 0.8869, 0.7817], ["Hf", 0.1646, 0.9544, 0.6792], ["O", 0.7678, 0.4668, 0.736], ["Hf", 0.1562, 0.1373, 0.937], ["O", 0.4733, 0.535, 0.7329], ["O", 0.483, 0.9849, 0.9641], ["O", 0.1213, 0.0882, 0.7038], ["Hf", 0.8016, 0.8051, 0.6716]]}, "definitions": "The barrier for holes is the channel's valence edge less the insulator's, and that for electrons is the insulator's conduction edge less the channel's. By our own rule, the glass's valence edge passes over one filled level for every 20 anions, which in oxides usually puts it 0.2 to 0.7 eV under the highest, and with nitrogen can put it further. Its conduction edge passes over up to as many empty levels that are spread over fewer than ten atoms.", "run_times": ["r²SCAN and HSE06 on the channel's crystal in our DFT code (8 atoms): 8 s on 16 vCPUs (Intel Xeon).", "melt, quench and vibrations of the glass with PET-MAD, 6 runs (106 atoms): 1,720 to 1,969 s each on 4 vCPUs (AMD EPYC).", "r²SCAN relaxation of the glass in our DFT code, 6 runs (106 atoms): 198 to 349 s each on 16 vCPUs (AMD EPYC, Intel Xeon).", "levels of the glass in our DFT code, once with HSE06 and twice with dielectric-dependent PBE0, 6 runs (106 atoms): 651 to 879 s each on 16 vCPUs (AMD EPYC, Intel Xeon).", "melt and quench of the insulator on the channel with PET-MAD, 10 runs (286 atoms): 740 to 1,681 s each on 16 vCPUs (AMD EPYC, Intel Xeon).", "r²SCAN relaxation of the stack in our DFT code, 10 runs (382 atoms): 349 to 724 s each on 16 vCPUs (AMD EPYC, Intel Xeon)."]}